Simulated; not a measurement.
{"formula": "HfCo2Zn", "space_group": "P4/mmm", "property": "magnetic ordering temperature, exchange couplings and magnons", "method": {"name": "r²SCAN linear response, with a classical Monte Carlo", "program": "The DFT code and UppASD 6.0.2"}, "notes": ["The spins are turned slightly, with all the electrons free to relax, and the energy is mapped on E = −Σ J e·e over pairs of unit vectors, so a positive J favours parallel spins.", "The Curie–Weiss temperature is much rougher than an ordering temperature, and can have the wrong sign where couplings compete.", "A coupling's neighbours are the number of such pairs that an atom of its first site has, on average.", "The values leave out spin–orbit coupling.", "The remaining notes are on the crystal's structure and ground state.", "r²SCAN puts the magnetic metals Cr, Fe and Co too low in energy beside many of their compounds, so one that has been made can seem unstable, most of all where that element is among its competing phases.", "r²SCAN can give a metal moments that are too large, or that the real one lacks, and can choose the wrong order."], "caution": "Some of these results are doubtful; see the notes after them.", "values": {"neel_temperature_K": 626, "mean_field_temperature_K": 741, "curie_weiss_temperature_K": -448, "model_keeps_the_order": true, "magnon_bandwidth_meV": 923, "fastest_magnon_speed_km_per_s": 210, "mean_spins_with_what_they_induce_μB": {"Co": 0.65}, "chief_couplings": [{"pair": "Co–Co", "distance_Å": 2.89, "neighbours": 4, "spins": "parallel", "J_meV": 18.3}, {"pair": "Co–Co", "distance_Å": 3.22, "neighbours": 2, "spins": "opposed", "J_meV": -3.0}, {"pair": "Co–Co", "distance_Å": 4.09, "neighbours": 4, "spins": "parallel", "J_meV": -9.5}, {"pair": "Co–Co", "distance_Å": 4.32, "neighbours": 8, "spins": "opposed", "J_meV": -14.3}, {"pair": "Co–Co", "distance_Å": 5.2, "neighbours": 4, "spins": "opposed", "J_meV": -3.6}, {"pair": "Co–Co", "distance_Å": 5.2, "neighbours": 4, "spins": "opposed", "J_meV": -1.0}, {"pair": "Co–Co", "distance_Å": 5.78, "neighbours": 4, "spins": "parallel", "J_meV": 3.3}]}, "structure": {"cell": {"a": 4.088, "c": 3.216}, "sites": [["Hf", "1a", 0, 0, 0], ["Co", "2e", 0, 0.5, 0.5], ["Zn", "1c", 0.5, 0.5, 0]], "relaxed_in": "r²SCAN", "starting_structure": "a calculated one from the Open Quantum Materials Database"}, "ground_state": {"method": "r²SCAN", "program": "dft", "energy_above_hull_meV_per_atom": 73, "magnetic_order": "antiferromagnetic"}, "notes_on_the_results": {"notes": ["The state that began with all its spins parallel has lost its moments, and lies 14 meV per spin above this order in r²SCAN, which is far less than parallel spins do in the model. So its spins don't follow the model, and none of these values can be relied on.", "In this calculation it is a metal.", "All of one atom's couplings add up to: Co +192 meV. In such a sum each counts as positive where it favours this order. The model fades them out between 12 and 24 Å, and each sum is of the faded ones, though the chief couplings are given whole. In the model, parallel spins lie 154 meV per spin above this order, with the structure held.", "In the model this order is stable against every small turn, so no spiral, canting or other order lies lower.", "Moments this small change their size as they turn, which the model leaves out, so the temperatures may be wrong by a factor of two or more.", "The magnons are from linear spin-wave theory without anisotropy. The higher magnons would be broadened by the electrons' spin flips. The model holds these small moments at a fixed size, so its magnons may be far off.", "The response is on a k-mesh of 864 points, with a smearing of 0.1 eV.", "A metal's distant couplings converge slowly. In our test on 142 metals of up to 16 atoms, by the force theorem, a k-mesh 1.5 times as fine, with the couplings faded out by 36 Å, changed the mean-field temperature by a median 1%. It changed those stiffnesses and magnon speeds that we would give as values by a median 3%, and one in ten by over 14%, and it reversed the order's stability against small turns in 9 of the metals."]}, "run_times": {"this_property": ["r²SCAN single point (8 atoms, 150 k-points, spin-polarised, light settings): 13 s on 4 vCPUs (Intel Xeon).", "r²SCAN single point with exchange couplings (8 atoms, 864 k-points, spin-polarised): 12 min on 8 vCPUs (Intel Xeon).", "UppASD, classical Heisenberg Monte Carlo temperature scan with the model's ground state and spin waves (4 spins and 4,228 couplings per cell, supercells of some thousands of spins): 6.3 min on 4 vCPUs (AMD EPYC).", "Together these used 2.0 vCPU-hours."]}}